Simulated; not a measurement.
{"material": "amorphous SiO₂/largely crystalline HfO₂ with an oxide layer of 75% Mo and 25% Sc", "family": "dipole layers between amorphous silica and largely crystalline hafnia", "design": {"dopant": "Sc", "codopant": "Mo", "share": 75}, "added_cations_1e14_per_cm2": {"Mo": 5.44, "Sc": 1.81}, "method": "Learned potentials made this structure. NEP89 quenched the two films, and PET-MAD relaxed them, and then, with every mass set to 25 u, melted the middle of the stack at 5000 K, held it at 3200 K for 4.5 ps, cooled it to 1400 K in 9 ps and then to 100 K, and relaxed it. r²SCAN at 500 eV (PAW, Γ point, dipole correction) then relaxed it for up to 12 steps, towards 0.12 eV/Å. Atoms tagged 0 stayed where the potentials put them, and those tagged 2 moved as one body. The undoped stacks' and crystalline oxides' values were calculated beforehand in the DFT code, with the same PAW files. A threshold shift is the vacuum step of a blank, which is the same stack with a layer of HfO₂, less this stack's.", "check_against_measurements": "This method missed its check: for six elements, differences between mean shifts were 0.32 V off, where 0.25 was allowed and predicting no change gives 0.44. That supports a large change's direction, and not its size. The other quantities are unchecked. No measured shift was compared for Mo. Measured with Sc alone, in other stacks: −0.05 V for a whole film of its oxide, with fixed charge taken out (Adachi et al., ECS Transactions 11(4), 157, 2007).", "limits": "There is no silicon channel, gate metal or fixed charge, and the layer was put at the interface by hand. The potentials have no explicit long-range electrostatics. PET-MAD's energies favour large dipoles more than r²SCAN's do, so it probably exaggerates differences between layers. The slab's free faces can set its gap. The melt's height is fixed by an assumed volume for each oxide, which the added thickness mostly repeats.", "note": "This is one small glass. Its step scatters from glass to glass by 0.6 to 1.2 V, depending on the layer, so only the mean of many is a prediction. A state's shares are as the DFT code divides it among the atoms, and another division would give other shares.", "zero_of_the_shifts": "The blank only adds HfO₂ to HfO₂, which should shift nothing, yet its vacuum step lies 0.26 ± 0.05 V from that of the stack with no layer, for an unknown cause. So the zero of these shifts is unsure by about that much, and those from the blank were mostly more negative than the measured ones. This layer's mean shift is negative from the blank and positive from the stack with no layer, so the calculation doesn't show which way it moves a threshold.", "threshold_shift_of_all_cells_V": {"mean": -0.142, "standard_error": 0.07, "cells": 127, "mean_from_the_stack_with_no_layer": 0.121}, "r2SCAN": {"vacuum_step_hafnia_less_silica_eV": -2.132, "slab_gap_eV": 1.942, "highest_filled_state_shares": {"O": 0.93, "Si": 0.04, "Hf": 0.0, "Mo": 0.0, "Sc": 0.03}, "lowest_empty_state_shares": {"O": 0.4, "Si": 0.0, "Hf": 0.01, "Mo": 0.58, "Sc": 0.01}, "threshold_shift_V": 0.514, "largest_force_left_eV_per_angstrom": 0.105, "dopants": {"Mo": {"effective_coordination_number": 3.85, "oxygen_bond_angstrom": 1.776, "share_of_its_oxygens_on_Si": 0.13, "share_of_its_oxygens_on_Hf": 0.26}, "Sc": {"effective_coordination_number": 5.04, "oxygen_bond_angstrom": 2.079, "share_of_its_oxygens_on_Si": 0.27, "share_of_its_oxygens_on_Hf": 0.18}}, "Si_O_Si_bridges": 46, "oxygens_on_one_Si": 5, "O_O_bonds": 0}, "structure_from_the_learned_potentials": {"cell_angstrom": [10.5, 10.5, 30.0], "elements": "O O O O Si O Si O O O O O Si O O Si Si Si O Si Si O O O Si O Si O O Si O O O Si O O O O O Si Si O O Si O O O O O Si Si O O O O O O Si Si O Si O O O Si Si O O Si O O Si O O Hf Hf O O O O O O O O O Hf Hf O Hf O Hf Hf Hf Hf O O Hf O Hf O O O O O O O O Hf Hf O Hf Hf Hf O O O Hf O O O O O O Hf O Hf O O O O O O Hf Hf O O O Hf O O O O Hf Hf Mo O O Mo O O O O O O O O O Mo O Sc Mo O O O O O O O O Mo Sc Mo O", "tags": "10110000110111101011100100001110110111110001000101110100000011100101001011211212112221121211122221221211121222221122222121121111121221211112221211111111111111111111111111111", "positions_angstrom": [[7.692, 7.221, 13.69], [8.443, 6.073, 7.72], [6.45, 5.313, 12.194], [4.923, 10.02, 11.646], [9.724, 2.888, 8.201], [2.887, 0.908, 7.906], [4.263, 3.494, 6.874], [10.034, 6.24, 5.71], [0.782, 8.957, 10.075], [10.426, 9.312, 12.838], [4.219, 4.968, 6.207], [10.181, 6.457, 10.004], [3.54, 1.813, 9.146], [4.987, 5.428, 10.019], [2.296, 5.84, 10.387], [7.697, 0.242, 5.731], [2.07, 1.608, 11.849], [8.454, 5.959, 6.087], [7.102, 1.102, 11.147], [10.115, 3.416, 12.683], [6.287, 6.604, 13.16], [3.634, 6.554, 8.069], [2.22, 6.694, 5.904], [6.754, 3.444, 10.249], [1.938, 1.7, 6.819], [7.77, 4.581, 5.497], [6.352, 8.117, 5.991], [4.83, 7.526, 5.846], [7.752, 5.746, 10.051], [5.866, 0.239, 10.553], [8.983, 2.05, 9.418], [3.028, 2.708, 6.118], [8.909, 8.825, 8.876], [9.083, 5.671, 9.138], [8.655, 2.882, 7.014], [1.647, 0.143, 11.576], [5.249, 7.655, 12.549], [1.094, 8.518, 16.79], [2.628, 2.198, 10.437], [7.935, 2.388, 10.639], [7.491, 9.409, 8.374], [9.236, 10.458, 5.288], [0.541, 7.594, 7.805], [1.158, 9.053, 11.75], [6.641, 9.567, 5.259], [3.904, 3.24, 8.466], [10.012, 4.357, 8.836], [6.591, 9.629, 9.667], [6.643, 8.289, 7.574], [3.705, 6.395, 9.68], [6.434, 4.995, 10.602], [2.719, 8.626, 12.3], [7.672, 0.173, 7.365], [0.751, 7.269, 12.1], [0.144, 10.117, 7.572], [0.609, 8.67, 5.404], [5.844, 3.1, 6.703], [0.024, 8.908, 8.653], [0.727, 7.261, 6.204], [7.322, 1.73, 5.179], [0.811, 6.02, 11.091], [0.859, 2.428, 12.511], [4.067, 7.87, 10.237], [1.306, 0.767, 5.647], [0.179, 10.134, 5.942], [4.197, 8.552, 11.709], [0.671, 2.4, 7.62], [0.19, 4.824, 12.06], [3.73, 6.478, 6.471], [7.495, 7.1, 5.445], [4.904, 1.116, 9.609], [7.357, 3.101, 6.085], [0.492, 10.196, 18.838], [5.484, 0.428, 18.937], [7.561, 7.238, 24.393], [1.404, 3.739, 20.696], [1.754, 5.688, 17.176], [8.709, 1.989, 24.821], [8.119, 7.249, 19.237], [9.035, 3.74, 23.008], [7.739, 9.037, 20.922], [10.426, 9.029, 21.126], [3.458, 5.485, 24.818], [1.061, 3.736, 22.815], [1.022, 8.988, 24.773], [1.382, 0.219, 20.726], [9.183, 2.224, 19.355], [8.71, 8.987, 24.821], [6.632, 3.804, 20.696], [6.309, 3.741, 22.808], [4.027, 8.854, 19.49], [4.0, 2.056, 19.601], [1.38, 7.218, 20.676], [7.561, 3.739, 24.394], [3.464, 8.992, 24.817], [6.268, 8.99, 24.762], [4.9, 8.991, 23.288], [3.685, 9.341, 17.408], [10.152, 8.989, 23.299], [3.464, 1.989, 24.817], [9.148, 8.235, 15.618], [3.78, 3.739, 23.0], [6.2, 9.147, 15.278], [2.836, 0.324, 19.141], [2.502, 8.996, 20.914], [3.785, 7.239, 23.008], [6.829, 6.508, 16.516], [4.9, 1.991, 23.287], [7.564, 0.237, 24.394], [1.02, 1.99, 24.776], [10.152, 1.99, 23.3], [2.314, 3.737, 24.398], [6.721, 0.304, 20.662], [2.508, 1.958, 21.015], [9.033, 7.242, 23.003], [6.264, 5.49, 24.765], [2.314, 7.239, 24.398], [6.311, 7.237, 22.806], [1.063, 7.242, 22.814], [5.181, 5.484, 21.114], [3.784, 0.242, 23.001], [2.479, 5.476, 20.905], [9.603, 2.252, 17.233], [2.318, 0.238, 24.399], [5.279, 3.66, 19.231], [6.66, 7.249, 20.706], [0.042, 3.815, 19.267], [10.453, 1.843, 20.979], [5.21, 1.912, 21.175], [1.016, 5.493, 24.766], [5.234, 9.108, 21.105], [8.706, 5.492, 24.817], [4.898, 5.488, 23.29], [3.976, 5.459, 19.432], [6.268, 1.992, 24.761], [7.732, 2.076, 20.893], [10.449, 5.572, 21.135], [9.231, 5.515, 19.442], [8.015, 3.846, 19.111], [9.037, 0.239, 23.008], [1.062, 0.238, 22.818], [6.312, 0.238, 22.808], [9.211, 8.952, 19.481], [10.148, 5.492, 23.293], [7.424, 8.119, 16.028], [6.727, 3.886, 16.318], [5.996, 2.232, 13.563], [5.527, 5.04, 16.009], [1.822, 0.741, 16.423], [8.811, 2.991, 11.842], [0.411, 6.484, 14.938], [0.112, 7.297, 19.076], [5.317, 7.267, 19.224], [7.379, 1.274, 15.958], [7.39, 9.109, 17.523], [4.26, 3.762, 15.133], [5.447, 6.018, 14.45], [9.013, 1.957, 15.588], [8.377, 0.325, 19.237], [5.973, 0.079, 16.859], [0.444, 6.628, 16.694], [9.855, 0.616, 15.07], [2.827, 3.673, 19.181], [9.553, 3.277, 14.262], [4.591, 1.009, 15.655], [3.264, 1.797, 13.013], [7.74, 5.504, 20.96], [9.515, 5.749, 17.308], [2.84, 7.238, 19.192], [1.936, 9.957, 17.486], [9.782, 7.686, 13.587], [4.5, 2.169, 14.311], [4.462, 5.441, 17.337]]}, "structure_after_r2SCAN": {"cell_angstrom": [10.5, 10.5, 30.0], "elements": "O O O O Si O Si O O O O O Si O O Si Si Si O Si Si O O O Si O Si O O Si O O O Si O O O O O Si Si O O Si O O O O O Si Si O O O O O O Si Si O Si O O O Si Si O O Si O O Si O O Hf Hf O O O O O O O O O Hf Hf O Hf O Hf Hf Hf Hf O O Hf O Hf O O O O O O O O Hf Hf O Hf Hf Hf O O O Hf O O O O O O Hf O Hf O O O O O O Hf Hf O O O Hf O O O O Hf Hf Mo O O Mo O O O O O O O O O Mo O Sc Mo O O O O O O O O Mo Sc Mo O", "tags": "10110000110111101011100100001110110111110001000101110100000011100101001011211212112221121211122221221211121222221122222121121111121221211112221211111111111111111111111111111", "positions_angstrom": [[7.84, 7.386, 13.6], [8.443, 6.073, 7.72], [6.531, 5.457, 12.202], [4.86, 10.201, 11.542], [9.724, 2.888, 8.201], [2.887, 0.908, 7.906], [4.263, 3.494, 6.874], [10.034, 6.24, 5.71], [0.837, 9.036, 10.037], [10.52, 9.425, 12.753], [4.219, 4.968, 6.207], [10.26, 6.494, 9.936], [3.612, 1.795, 9.102], [5.067, 5.539, 10.032], [2.389, 5.891, 10.377], [7.697, 0.242, 5.731], [2.186, 1.657, 11.827], [8.454, 5.959, 6.087], [7.122, 1.173, 11.145], [10.226, 3.513, 12.564], [6.421, 6.831, 13.054], [3.634, 6.554, 8.069], [2.22, 6.694, 5.904], [6.797, 3.534, 10.28], [1.938, 1.7, 6.819], [7.77, 4.581, 5.497], [6.352, 8.117, 5.991], [4.83, 7.526, 5.846], [7.837, 5.821, 10.076], [5.916, 0.316, 10.49], [8.984, 2.066, 9.422], [3.028, 2.708, 6.118], [8.912, 8.812, 8.877], [9.132, 5.701, 9.118], [8.655, 2.882, 7.014], [1.806, 0.182, 11.56], [5.468, 7.891, 12.342], [1.582, 8.875, 16.55], [2.797, 2.205, 10.439], [7.965, 2.454, 10.643], [7.491, 9.409, 8.374], [9.236, 10.458, 5.288], [0.541, 7.594, 7.805], [1.26, 9.114, 11.696], [6.641, 9.567, 5.259], [3.904, 3.24, 8.466], [10.012, 4.357, 8.836], [6.65, 9.638, 9.707], [6.643, 8.289, 7.574], [3.771, 6.47, 9.664], [6.508, 5.092, 10.617], [2.814, 8.654, 12.288], [7.672, 0.173, 7.365], [0.837, 7.366, 11.996], [0.144, 10.117, 7.572], [0.609, 8.67, 5.404], [5.844, 3.1, 6.703], [0.024, 8.908, 8.653], [0.727, 7.261, 6.204], [7.322, 1.73, 5.179], [0.898, 6.102, 11.017], [0.924, 2.485, 12.359], [4.08, 7.979, 10.157], [1.306, 0.767, 5.647], [0.179, 10.134, 5.942], [4.258, 8.681, 11.614], [0.671, 2.4, 7.62], [0.284, 4.922, 11.989], [3.73, 6.478, 6.471], [7.495, 7.1, 5.445], [5.041, 1.147, 9.43], [7.357, 3.101, 6.085], [1.049, 10.552, 18.619], [5.989, 0.758, 18.748], [8.201, 7.627, 24.174], [1.977, 4.116, 20.469], [2.202, 6.035, 16.937], [9.349, 2.378, 24.602], [8.687, 7.641, 19.023], [9.675, 4.129, 22.789], [8.346, 9.41, 20.744], [11.042, 9.406, 20.914], [4.098, 5.874, 24.6], [1.701, 4.125, 22.597], [1.662, 9.377, 24.555], [1.979, 0.609, 20.499], [9.742, 2.587, 19.144], [9.35, 9.376, 24.603], [7.218, 4.175, 20.475], [6.95, 4.13, 22.59], [4.608, 9.244, 19.278], [4.572, 2.433, 19.392], [1.962, 7.608, 20.454], [8.201, 4.128, 24.176], [4.104, 9.381, 24.599], [6.908, 9.379, 24.544], [5.54, 9.38, 23.069], [4.22, 9.717, 17.182], [10.792, 9.378, 23.08], [4.104, 2.378, 24.598], [9.422, 8.457, 15.476], [4.42, 4.128, 22.782], [6.528, 9.407, 15.057], [3.368, 0.736, 18.886], [3.112, 9.402, 20.695], [4.425, 7.628, 22.789], [7.115, 6.712, 16.306], [5.54, 2.38, 23.069], [8.204, 0.626, 24.176], [1.66, 2.379, 24.557], [10.792, 2.379, 23.081], [2.954, 4.126, 24.179], [7.302, 0.663, 20.43], [3.112, 2.336, 20.814], [9.673, 7.631, 22.784], [6.904, 5.878, 24.546], [2.954, 7.628, 24.18], [6.951, 7.626, 22.588], [1.703, 7.63, 22.596], [5.8, 5.873, 20.925], [4.424, 0.63, 22.782], [3.064, 5.86, 20.717], [10.06, 2.507, 17.062], [2.959, 0.627, 24.181], [5.834, 4.061, 19.043], [7.248, 7.626, 20.487], [0.595, 4.182, 19.051], [11.058, 2.217, 20.752], [5.816, 2.295, 20.948], [1.656, 5.882, 24.548], [5.843, 9.483, 20.883], [9.346, 5.88, 24.599], [5.538, 5.877, 23.071], [4.537, 5.848, 19.281], [6.908, 2.38, 24.543], [8.322, 2.437, 20.671], [11.055, 5.954, 20.914], [9.796, 5.883, 19.234], [8.577, 4.209, 18.894], [9.677, 0.628, 22.79], [1.702, 0.627, 22.6], [6.952, 0.627, 22.59], [9.791, 9.324, 19.303], [10.788, 5.881, 23.075], [7.691, 8.343, 15.866], [6.889, 4.119, 16.049], [6.062, 2.62, 13.305], [5.709, 5.308, 15.81], [2.285, 1.078, 16.185], [8.873, 3.072, 11.821], [0.789, 6.775, 14.744], [0.675, 7.666, 18.867], [5.865, 7.626, 19.033], [7.747, 1.504, 15.81], [7.594, 9.345, 17.346], [4.368, 4.09, 14.972], [5.504, 6.399, 14.351], [9.382, 2.142, 15.46], [8.919, 0.662, 19.001], [6.274, 0.31, 16.631], [0.899, 6.988, 16.481], [10.246, 0.819, 14.926], [3.381, 4.053, 18.983], [9.772, 3.486, 14.166], [4.932, 1.368, 15.512], [3.309, 1.939, 13.039], [8.336, 5.882, 20.743], [9.982, 6.115, 17.133], [3.397, 7.63, 18.984], [2.443, 10.305, 17.253], [9.919, 7.802, 13.486], [4.638, 2.481, 14.175], [4.77, 5.777, 17.197]]}, "run_times": ["melt and quench of 2 cells with the learned potential PET-MAD, 64 runs (173 atoms): 3,276 to 6,754 s each on 4 vCPUs (AMD EPYC).", "r²SCAN relaxation, 128 runs (173 atoms): 110 to 1,056 s each on 16 vCPUs (AMD EPYC, Intel Xeon).", "HSE06 single point, 4 runs (173 atoms): 512 to 878 s each on 16 vCPUs (AMD EPYC, Intel Xeon)."]}